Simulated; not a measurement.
{"material": "amorphous SiO₂/largely crystalline HfO₂ with an oxide layer of 50% Be and 50% Ge", "family": "dipole layers between amorphous silica and largely crystalline hafnia", "design": {"dopant": "Be", "codopant": "Ge", "share": 50}, "added_cations_1e14_per_cm2": {"Be": 3.63, "Ge": 3.63}, "method": "Learned potentials made this structure. NEP89 quenched the two films, and PET-MAD relaxed them, and then, with every mass set to 25 u, melted the middle of the stack at 5000 K, held it at 3200 K for 4.5 ps, cooled it to 1400 K in 9 ps and then to 100 K, and relaxed it. r²SCAN at 500 eV (PAW, Γ point, dipole correction) then relaxed it for up to 12 steps, towards 0.12 eV/Å. Atoms tagged 0 stayed where the potentials put them, and those tagged 2 moved as one body. The undoped stacks' and crystalline oxides' values were calculated beforehand in the DFT code, with the same PAW files. A threshold shift is the vacuum step of a blank, which is the same stack with a layer of HfO₂, less this stack's.", "check_against_measurements": "This method missed its check: for six elements, differences between mean shifts were 0.32 V off, where 0.25 was allowed and predicting no change gives 0.44. That supports a large change's direction, and not its size. The other quantities are unchecked. No measured shift was compared for Be. No measured shift was compared for Ge.", "limits": "There is no silicon channel, gate metal or fixed charge, and the layer was put at the interface by hand. The potentials have no explicit long-range electrostatics. PET-MAD's energies favour large dipoles more than r²SCAN's do, so it probably exaggerates differences between layers. The slab's free faces can set its gap. The melt's height is fixed by an assumed volume for each oxide, which the added thickness mostly repeats.", "note": "This is one small glass. Its step scatters from glass to glass by 0.6 to 1.2 V, depending on the layer, so only the mean of many is a prediction. A state's shares are as the DFT code divides it among the atoms, and another division would give other shares.", "zero_of_the_shifts": "The blank only adds HfO₂ to HfO₂, which should shift nothing, yet its vacuum step lies 0.26 ± 0.05 V from that of the stack with no layer, for an unknown cause. So the zero of these shifts is unsure by about that much, and those from the blank were mostly more negative than the measured ones.", "threshold_shift_of_all_cells_V": {"mean": 0.158, "standard_error": 0.072, "cells": 126, "mean_from_the_stack_with_no_layer": 0.423}, "r2SCAN": {"vacuum_step_hafnia_less_silica_eV": -2.56, "slab_gap_eV": 3.529, "highest_filled_state_shares": {"O": 0.95, "Si": 0.01, "Hf": 0.03, "Ge": 0.0, "Be": 0.0}, "lowest_empty_state_shares": {"O": 0.4, "Si": 0.0, "Hf": 0.56, "Ge": 0.03, "Be": 0.01}, "threshold_shift_V": 1.06, "largest_force_left_eV_per_angstrom": 0.085, "dopants": {"Be": {"effective_coordination_number": 3.37, "oxygen_bond_angstrom": 1.613, "share_of_its_oxygens_on_Si": 0.36, "share_of_its_oxygens_on_Hf": 0.86}, "Ge": {"effective_coordination_number": 4.33, "oxygen_bond_angstrom": 1.793, "share_of_its_oxygens_on_Si": 0.12, "share_of_its_oxygens_on_Hf": 0.88}}, "Si_O_Si_bridges": 38, "oxygens_on_one_Si": 20, "O_O_bonds": 0}, "structure_from_the_learned_potentials": {"cell_angstrom": [10.5, 10.5, 28.0], "elements": "O Si O O O O Si O O O Si O O O Si O O Si O Si O Si O O O Si O Si Si O Si Si O O O O Si O O O O O Si O O O O O Si Si Si Si O O O O O O O O Si O O Si Si Si O O Si O Si O O Hf O Hf Hf Hf Hf O Hf O Hf Hf O O Hf O Hf O Hf O Hf O O Hf O O O Hf O Hf O O O O O O O O O O Hf O O O O O O O O O O O Hf Hf Hf O Hf O O Hf O O O O Hf O Hf O Hf O O O O O Ge O O Be Ge Ge O O Ge Be Be Be O O O O O O", "tags": "01010000100110100100010101110100001000111101111011010101101111101001001111221122122112121211222211111221222112212122211112221221111212111222212111111111111111111111", "positions_angstrom": [[2.121, 7.28, 5.03], [6.407, 8.573, 9.778], [10.264, 1.556, 7.765], [0.654, 1.761, 19.033], [2.691, 8.242, 7.519], [8.355, 8.876, 6.584], [4.831, 10.38, 5.914], [0.05, 10.174, 5.804], [0.13, 4.002, 15.267], [6.27, 8.581, 8.152], [0.687, 0.964, 6.541], [8.619, 0.817, 12.665], [1.401, 2.725, 9.751], [10.127, 7.461, 5.401], [1.225, 8.028, 11.149], [0.096, 8.623, 7.817], [5.405, 4.219, 6.18], [5.336, 4.433, 9.68], [1.073, 3.748, 7.37], [0.381, 2.865, 8.524], [3.674, 9.359, 5.335], [8.306, 3.931, 9.777], [3.021, 3.514, 5.507], [10.006, 3.182, 12.838], [0.8, 4.905, 5.046], [8.344, 6.868, 13.975], [5.354, 7.746, 10.722], [0.604, 2.712, 16.116], [0.868, 6.426, 5.614], [1.605, 4.676, 11.584], [1.425, 3.586, 5.794], [3.498, 0.993, 8.136], [4.831, 1.484, 5.439], [4.603, 10.494, 7.506], [5.526, 1.791, 11.471], [6.742, 6.724, 6.422], [9.913, 8.779, 6.354], [4.023, 2.496, 7.738], [3.693, 0.864, 9.718], [0.163, 6.625, 16.44], [6.135, 8.796, 13.598], [3.745, 4.003, 9.918], [6.857, 8.356, 6.666], [5.714, 4.458, 11.324], [1.833, 6.416, 14.57], [9.533, 3.747, 8.768], [7.927, 8.058, 10.156], [1.055, 6.288, 7.232], [1.259, 7.527, 15.642], [8.687, 6.91, 11.037], [1.317, 7.613, 8.122], [8.666, 2.404, 12.36], [0.813, 2.128, 5.391], [7.334, 3.107, 12.992], [2.126, 0.716, 7.284], [4.019, 10.005, 11.769], [2.758, 2.408, 11.949], [6.137, 9.443, 5.67], [8.528, 2.689, 10.784], [1.515, 7.396, 9.677], [4.887, 0.484, 10.772], [8.554, 5.451, 10.344], [2.386, 8.021, 16.7], [5.452, 5.758, 6.793], [5.844, 3.166, 12.347], [3.242, 7.932, 6.002], [4.287, 6.706, 6.186], [6.148, 10.14, 10.205], [4.372, 2.923, 6.195], [5.309, 5.519, 8.4], [2.423, 3.502, 10.788], [10.226, 7.34, 11.465], [4.088, 2.094, 18.559], [2.525, 8.616, 18.679], [2.495, 3.412, 20.949], [4.246, 4.826, 21.435], [4.378, 8.058, 12.439], [9.443, 3.299, 18.78], [4.245, 10.074, 21.448], [6.0, 5.938, 21.155], [5.526, 7.585, 15.301], [9.494, 3.409, 20.953], [0.745, 4.824, 21.435], [3.125, 2.166, 13.891], [9.596, 5.846, 14.237], [2.495, 0.686, 21.152], [8.07, 0.702, 17.339], [4.244, 8.7, 22.92], [0.612, 4.692, 13.327], [7.741, 3.451, 22.908], [2.45, 10.004, 15.439], [6.258, 8.196, 16.989], [9.496, 2.158, 22.537], [2.495, 8.66, 20.965], [4.242, 3.454, 22.906], [0.746, 10.072, 21.448], [1.368, 1.627, 15.225], [0.665, 9.597, 19.409], [0.662, 4.54, 19.304], [7.78, 9.955, 13.822], [4.254, 5.928, 16.278], [7.747, 4.824, 21.438], [0.745, 6.258, 22.966], [7.8, 9.662, 19.235], [4.246, 1.015, 22.965], [5.992, 3.414, 20.951], [5.993, 8.662, 20.965], [1.34, 7.007, 18.922], [7.72, 4.566, 19.309], [0.746, 1.014, 22.967], [0.748, 3.453, 22.906], [2.52, 4.118, 14.232], [2.496, 7.405, 22.544], [4.473, 4.774, 18.974], [7.751, 6.258, 22.969], [9.495, 0.681, 21.157], [5.998, 0.687, 21.155], [1.754, 3.366, 17.099], [0.858, 8.895, 14.935], [3.984, 1.121, 15.663], [7.814, 2.073, 18.819], [9.497, 5.936, 21.151], [9.494, 8.658, 20.964], [4.245, 6.259, 22.964], [6.103, 3.516, 18.843], [7.744, 10.072, 21.45], [5.996, 2.162, 22.536], [8.835, 8.395, 14.241], [2.249, 2.894, 18.908], [5.998, 0.222, 17.656], [7.14, 6.471, 14.944], [2.496, 2.163, 22.534], [4.283, 7.422, 18.603], [2.494, 5.938, 21.15], [4.56, 6.343, 13.691], [9.151, 7.266, 18.606], [5.786, 8.896, 18.755], [7.746, 1.013, 22.97], [9.497, 7.404, 22.544], [0.746, 8.7, 22.92], [5.997, 7.407, 22.546], [4.138, 9.838, 19.347], [7.741, 8.698, 22.922], [2.499, 0.278, 13.535], [6.022, 2.833, 16.963], [2.5, 7.547, 12.072], [3.401, 5.567, 14.739], [3.883, 8.738, 14.709], [4.866, 3.101, 13.621], [2.394, 10.273, 12.084], [4.897, 1.486, 17.077], [9.472, 8.906, 19.051], [1.275, 9.622, 11.288], [9.727, 2.2, 16.935], [0.006, 6.15, 18.236], [4.255, 6.004, 17.976], [0.697, 0.272, 18.245], [9.901, 5.275, 15.838], [7.888, 6.754, 12.431], [6.78, 3.738, 9.194], [7.658, 0.455, 15.458], [9.522, 4.846, 17.42], [9.715, 10.096, 17.651], [2.05, 10.388, 17.496]]}, "structure_after_r2SCAN": {"cell_angstrom": [10.5, 10.5, 28.0], "elements": "O Si O O O O Si O O O Si O O O Si O O Si O Si O Si O O O Si O Si Si O Si Si O O O O Si O O O O O Si O O O O O Si Si Si Si O O O O O O O O Si O O Si Si Si O O Si O Si O O Hf O Hf Hf Hf Hf O Hf O Hf Hf O O Hf O Hf O Hf O Hf O O Hf O O O Hf O Hf O O O O O O O O O O Hf O O O O O O O O O O O Hf Hf Hf O Hf O O Hf O O O O Hf O Hf O Hf O O O O O Ge O O Be Ge Ge O O Ge Be Be Be O O O O O O", "tags": "01010000100110100100010101110100001000111101111011010101101111101001001111221122122112121211222211111221222112212122211112221221111212111222212111111111111111111111", "positions_angstrom": [[2.121, 7.28, 5.03], [6.384, 8.548, 9.769], [10.264, 1.556, 7.765], [0.414, 1.848, 18.951], [2.691, 8.242, 7.519], [8.355, 8.876, 6.584], [4.831, 10.38, 5.914], [0.05, 10.174, 5.804], [-0.019, 4.079, 15.169], [6.27, 8.581, 8.152], [0.687, 0.964, 6.541], [8.621, 0.876, 12.643], [1.375, 2.726, 9.76], [10.127, 7.461, 5.401], [1.143, 7.929, 11.153], [0.096, 8.623, 7.817], [5.405, 4.219, 6.18], [5.294, 4.396, 9.634], [1.073, 3.748, 7.37], [0.381, 2.865, 8.524], [3.674, 9.359, 5.335], [8.226, 3.888, 9.698], [3.021, 3.514, 5.507], [9.932, 3.299, 12.736], [0.8, 4.905, 5.046], [8.231, 6.95, 13.895], [5.313, 7.678, 10.652], [0.419, 2.772, 16.006], [0.868, 6.426, 5.614], [1.567, 4.73, 11.539], [1.425, 3.586, 5.794], [3.498, 0.993, 8.136], [4.831, 1.484, 5.439], [4.603, 10.494, 7.506], [5.466, 1.677, 11.592], [6.742, 6.724, 6.422], [9.913, 8.779, 6.354], [4.023, 2.496, 7.738], [3.677, 0.874, 9.72], [0.036, 6.673, 16.376], [5.996, 8.806, 13.501], [3.687, 4.044, 9.86], [6.857, 8.356, 6.666], [5.661, 4.362, 11.279], [1.731, 6.455, 14.536], [9.514, 3.726, 8.764], [7.904, 8.056, 10.17], [1.055, 6.288, 7.232], [1.134, 7.572, 15.582], [8.599, 6.836, 11.002], [1.317, 7.613, 8.122], [8.61, 2.455, 12.319], [0.813, 2.128, 5.391], [7.269, 3.098, 12.998], [2.126, 0.716, 7.284], [3.886, 9.919, 11.717], [2.746, 2.471, 11.898], [6.137, 9.443, 5.67], [8.404, 2.679, 10.746], [1.47, 7.355, 9.672], [4.812, 0.428, 10.801], [8.402, 5.424, 10.246], [2.231, 8.079, 16.658], [5.452, 5.758, 6.793], [5.775, 3.125, 12.36], [3.242, 7.932, 6.002], [4.287, 6.706, 6.186], [6.092, 10.092, 10.26], [4.372, 2.923, 6.195], [5.309, 5.519, 8.4], [2.386, 3.558, 10.752], [10.172, 7.149, 11.468], [3.88, 2.2, 18.497], [2.302, 8.72, 18.606], [2.258, 3.527, 20.86], [4.008, 4.941, 21.346], [4.322, 7.991, 12.342], [9.214, 3.407, 18.665], [4.008, 10.188, 21.359], [5.762, 6.053, 21.065], [5.396, 7.66, 15.253], [9.256, 3.523, 20.864], [0.507, 4.938, 21.346], [3.015, 2.224, 13.826], [9.496, 5.96, 14.188], [2.257, 0.801, 21.063], [7.872, 0.799, 17.212], [4.006, 8.814, 22.831], [0.517, 4.82, 13.247], [7.504, 3.566, 22.818], [2.288, 10.062, 15.344], [6.065, 8.279, 16.959], [9.258, 2.272, 22.447], [2.257, 8.775, 20.876], [4.004, 3.569, 22.816], [0.509, 10.187, 21.359], [1.19, 1.691, 15.117], [0.422, 9.72, 19.324], [0.432, 4.652, 19.214], [7.624, 10.03, 13.673], [4.108, 5.988, 16.271], [7.51, 4.939, 21.349], [0.507, 6.373, 22.876], [7.587, 9.776, 19.158], [4.008, 1.13, 22.876], [5.755, 3.529, 20.862], [5.755, 8.776, 20.876], [1.077, 7.145, 18.88], [7.49, 4.681, 19.223], [0.508, 1.129, 22.877], [0.51, 3.567, 22.816], [2.41, 4.161, 14.203], [2.258, 7.52, 22.455], [4.245, 4.892, 18.936], [7.513, 6.373, 22.879], [9.258, 0.796, 21.068], [5.76, 0.801, 21.065], [1.543, 3.409, 17.03], [0.722, 8.921, 14.851], [3.805, 1.178, 15.607], [7.592, 2.194, 18.694], [9.259, 6.051, 21.061], [9.256, 8.772, 20.874], [4.008, 6.374, 22.875], [5.881, 3.632, 18.75], [7.506, 10.186, 21.361], [5.758, 2.277, 22.446], [8.718, 8.497, 14.02], [2.022, 2.954, 18.835], [5.798, 0.332, 17.587], [7.068, 6.618, 14.936], [2.259, 2.277, 22.445], [4.066, 7.532, 18.572], [2.256, 6.053, 21.06], [4.476, 6.35, 13.694], [8.922, 7.372, 18.492], [5.562, 9.016, 18.685], [7.508, 1.128, 22.881], [9.259, 7.519, 22.455], [0.508, 8.814, 22.831], [5.76, 7.522, 22.456], [3.906, 9.964, 19.264], [7.503, 8.813, 22.832], [2.382, 0.321, 13.461], [5.789, 2.953, 16.869], [2.431, 7.468, 12.059], [3.289, 5.599, 14.729], [3.752, 8.788, 14.692], [4.784, 3.127, 13.629], [2.273, 10.198, 12.061], [4.692, 1.59, 17.019], [9.247, 9.006, 18.954], [1.137, 9.52, 11.318], [9.524, 2.283, 16.821], [-0.219, 6.249, 18.152], [4.051, 6.121, 17.934], [0.466, 0.366, 18.142], [9.754, 5.348, 15.739], [7.765, 6.671, 12.376], [6.703, 3.658, 9.117], [7.45, 0.442, 15.356], [9.298, 4.939, 17.312], [9.493, 10.178, 17.54], [1.82, 10.473, 17.41]]}, "run_times": ["melt and quench of 2 cells with the learned potential PET-MAD, 64 runs (164 atoms): 3,076 to 6,267 s each on 4 vCPUs (AMD EPYC).", "r²SCAN relaxation, 128 runs (164 atoms): 103 to 547 s each on 16 vCPUs (AMD EPYC, Intel Xeon).", "HSE06 single point, 4 runs (164 atoms): 415 to 1,285 s each on 16 vCPUs (AMD EPYC, Intel Xeon)."]}